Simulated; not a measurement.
{"formula": "AgClF2", "space_group": "P-1", "property": "refractive index and optical absorption", "method": {"name": "r²SCAN+rVV10 by independent particles, moved to HSE06's gap, without excitons, local fields, phonons or spin–orbit coupling", "program": "dft", "known_error": "We have no test on magnets, and in our tests on 54 other crystals with direct gaps over 1.2 eV, it missed the refractive index measured below the gap by 3% on average."}, "notes": ["The onsets share the error of HSE06's gap. We have no test on such magnets, and in our tests on 44 magnetic insulators of 3d metals HSE06 missed the measured gap by 0.7 eV on average.", "Coordinates of k are in the reciprocal axes of the conventional cell.", "The remaining notes are on the crystal's structure and ground state.", "Without a U, the gap in r²SCAN+rVV10 of a compound with moments on an open d shell can be several times too narrow.", "r²SCAN+rVV10 can choose the wrong magnetic order, or give one to a crystal that really has none."], "caution": "Some of these results are doubtful; see the notes after them.", "structure": {"cell": {"a": 3.76, "b": 6.024, "c": 7.694, "alpha": 107.32, "beta": 101.09, "gamma": 98.03}, "sites": [["Ag", "2i", 0.2453, 0.2458, 0.4901], ["Cl", "2i", 0.3969, 0.906, 0.0727], ["F", "2i", 0.1469, 0.8684, 0.3764], ["F", "2i", 0.3501, 0.6136, 0.6277]], "relaxed_in": "r²SCAN+rVV10", "starting_structure": "a calculated one from the Alexandria database"}, "values": {"refractive_index_at_long_wavelengths": 1.9, "electronic_permittivity": 3.73, "refractive_index_at_589_nm": 2.51, "refractive_index_at_589_nm_by_polarisation": {"at 20° from c": 2.8, "at 31° from a": 1.67, "nearly perpendicular to the ac plane": 3.05}, "birefringence_at_long_wavelengths": 0.772, "birefringence_at_589_nm": 1.379, "abbe_number": null, "onset_of_direct_absorption_at_1_per_μm_eV": 2.04, "onset_above_band_gap_eV": 0.06, "onset_of_direct_absorption_at_10_per_μm_eV": 2.04, "direct_absorption_at_589_nm_per_μm": 38, "efficiency_of_an_ideal_solar_cell_0.5_μm_thick_by_direct_absorption_percent": 20.8}, "ground_state": {"method": "r²SCAN+rVV10", "program": "dft", "energy_above_hull_meV_per_atom": 104, "magnetic_order": "antiferromagnetic"}, "notes_on_the_results": {"notes": ["Every transition is moved up by 1.18 eV, which makes the least direct gap 2.04 eV, as in HSE06. The band gap in HSE06 is 1.98 eV, and without phonons nothing is absorbed between the two.", "The transition across r²SCAN+rVV10's least direct gap, at a point near k = (0.22, 0.36, −0.64), is weak: its Kane energy 2|p|²/m is 0.13 eV, as a mean over polarisations. No transition at that point up to 3.0 eV higher has a mean Kane energy of 1 eV. But absorption is strong just above that gap, so the transition across the least direct gap doesn't describe the edge.", "Some polarisation reaches 1 per μm at 2.04 eV, and at 2.13 eV all of them do, a spread of 0.08 eV. The first polarisation lies at 36° from c and the last at 36° from a, 89° apart.", "Up to 9 eV, the mean ε₂, smoothed by 0.1 eV, has peaks of 5.8 at 2.1 eV, 2.9 at 4.7 eV and 1.5 at 5.8 eV.", "Light of 589 nm lies above the direct gap, so the index there is the real part of a complex one, which we haven't tested and which can change fast with the wavelength. The mean index doesn't rise from 656 nm to 486, where it is 2.45 and 1.67, so it has no Abbe number.", "The mean indices, the absorption, its onsets and the efficiency are from n and k averaged over the three principal polarisations, whose permittivities are the eigenvalues of the complex tensor. The electronic permittivity is the mean of those eigenvalues in the static limit, and so needn't be the mean index squared. At 589 nm the three polarisations have indices of 1.66, 2.74 and 3.13, and coefficients 4πk/λ of 0.67, 50 and 64 per μm. The principal polarisations aren't all linear here, so their indices differ from those of linear ones, which give the birefringence. The onsets that are given for single polarisations are for linear ones, which needn't be these. Where the polarisations differ much, a real film or powder can be far from their mean, depending on its grains' size and orientation.", "Sunlight (AM1.5G) offers 15.0 mA/cm² above the band gap of 1.98 eV, of which a film 500 nm thick on a mirror, with no reflection at its front, absorbs 13.4 by direct transitions. With only the radiative loss of a perfect absorber with that gap, a film's efficiency would be 20.8%. That is as uncertain as the absorption near the edge.", "The shift exceeds the gap that it corrects, so the strength of the absorption near the edge is uncertain. Where that absorption is strong, the index is uncertain too, even at long wavelengths. In a magnet one shift for all transitions is crude, and those within an ion's own shell, which colour many such crystals, are missing. Local fields would lower the index and the absorption most for light polarised perpendicular to its chains."]}, "run_times": {"this_property": ["HSE06 single point with band energies (8 atoms, 72 k-points, bands at 7 k-points, spin-polarised): 56 s on 16 vCPUs (Intel Xeon).", "r²SCAN+rVV10 single point with independent-particle optics (8 atoms, 270 k-points, 72 bands, k·p interpolation between the k-points, spin-polarised): 77 s on 16 vCPUs (Intel Xeon).", "r²SCAN+rVV10 single point with independent-particle optics (8 atoms, 270 k-points, 1 k-point for the optics, 12 empty bands, spin-polarised): 1.7 min on 16 vCPUs (Intel Xeon).", "Together these used 62 vCPU-minutes."]}}